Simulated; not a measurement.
{"series": "Si adatoms on metals' bcc (100) faces", "what_changes": "the substrate's metal", "about": "These values are gathered from the members' own records, and the series may have further members that aren't given here. A pair of members is compared in the methods that have both. The methods disagree on it if two put it in opposite orders, each by more than any stated margin, and it's otherwise too close to tell if one is within that margin. Signs are counted likewise. A percentage is null where the mean size is within the margin. Agreement between methods doesn't show that they're right.", "quantities": [{"quantity": "barrier for hopping, in the easiest direction, in eV", "methods_and_checks": ["Plane-wave PAW in the DFT code. Sites and paths were searched on a learned potential that was corrected to each member's first method, and were converged in every semilocal one, while any hybrid's values are single points. A barrier for hopping is the highest saddle on the lowest route that was found from the adatom's lowest site to a copy of it, less that site's energy. On flat faces, mostly of metals, r²SCAN+rVV10's barriers have a median error of 26% against 87 measurements, which misses our mark of 20%."], "members": [{"member": "Fe(100)", "RPBE": 0.949, "r²SCAN+rVV10": 1.312}, {"member": "Nb(100)", "r²SCAN+rVV10": 1.98, "PBEsol": 1.845, "RPBE": 1.847}, {"member": "Mo(100)", "note": "Its own record lists a doubt.", "PBEsol": 1.568, "r²SCAN+rVV10": 1.653, "RPBE": 1.524}, {"member": "Ta(100)", "r²SCAN+rVV10": 2.459, "PBEsol": 2.349, "RPBE": 2.212}, {"member": "W(100)", "note": "Its own record lists a doubt.", "r²SCAN+rVV10": 2.13, "PBEsol": 2.082, "RPBE": 1.908}], "agreement": {"margin": 0.02, "r²SCAN+rVV10 against RPBE": {"on_each_member's_sign": {"agree": 5, "disagree": 0}, "on_each_pair's_order": {"agree": 10, "disagree": 0}, "mean_difference": 0.219, "mean_absolute_difference_as_percent_of_the_mean_size": 13.0, "mean_absolute_difference_in_changes_between_members_as_percent_of_their_mean_size": 20.0}, "PBEsol against RPBE": {"on_each_member's_sign": {"agree": 4, "disagree": 0}, "on_each_pair's_order": {"agree": 6, "disagree": 0}, "mean_difference": 0.0882, "mean_absolute_difference_as_percent_of_the_mean_size": 4.8, "mean_absolute_difference_in_changes_between_members_as_percent_of_their_mean_size": 29.2}}}, {"quantity": "barrier for exchange with a surface atom, in eV", "methods_and_checks": ["Plane-wave PAW in the DFT code. Sites and paths were searched on a learned potential that was corrected to each member's first method, and were converged in every semilocal one, while any hybrid's values are single points. In an exchange the adatom takes a surface atom's place, and that atom becomes the adatom. On flat faces, mostly of metals, r²SCAN+rVV10's barriers have a median error of 26% against 87 measurements, which misses our mark of 20%."], "members": [{"member": "Fe(100)", "RPBE": 0.697, "r²SCAN+rVV10": 1.16}, {"member": "Nb(100)", "r²SCAN+rVV10": 2.01, "PBEsol": 1.864, "RPBE": 1.861}, {"member": "Mo(100)", "note": "Its own record lists a doubt.", "PBEsol": 1.895, "r²SCAN+rVV10": 2.012, "RPBE": 1.806}, {"member": "Ta(100)", "r²SCAN+rVV10": 2.583, "PBEsol": 2.416, "RPBE": 2.344}, {"member": "W(100)", "note": "Its own record lists a doubt.", "r²SCAN+rVV10": 2.442, "PBEsol": 2.195, "RPBE": 2.128}], "agreement": {"margin": 0.02, "r²SCAN+rVV10 against RPBE": {"on_each_member's_sign": {"agree": 5, "disagree": 0}, "on_each_pair's_order": {"agree": 9, "disagree": 0, "too_close_to_tell": 1}, "mean_difference": 0.274, "mean_absolute_difference_as_percent_of_the_mean_size": 15.5, "mean_absolute_difference_in_changes_between_members_as_percent_of_their_mean_size": 20.4}, "PBEsol against RPBE": {"on_each_member's_sign": {"agree": 4, "disagree": 0}, "on_each_pair's_order": {"agree": 5, "disagree": 1}, "mean_difference": 0.0577, "mean_absolute_difference_as_percent_of_the_mean_size": 2.8, "mean_absolute_difference_in_changes_between_members_as_percent_of_their_mean_size": 14.0}}}, {"quantity": "adsorption energy, in eV", "methods_and_checks": ["Plane-wave PAW in the DFT code. Sites and paths were searched on a learned potential that was corrected to each member's first method, and were converged in every semilocal one, while any hybrid's values are single points. An adsorption energy is from the clean slab and the free atom, and is negative where the atom binds. Against 26 measured adsorption energies of metal atoms, nearly all on metals, r²SCAN+rVV10's median error is 26% (0.53 eV; always guessing the measured median gives 15%), and it binds too strongly in 21. That misses our mark of 10%."], "members": [{"member": "Fe(100)", "RPBE": -5.227, "r²SCAN+rVV10": -5.776}, {"member": "Nb(100)", "r²SCAN+rVV10": -6.928, "PBEsol": -6.992, "RPBE": -6.157}, {"member": "Mo(100)", "note": "Its own record lists a doubt.", "PBEsol": -7.209, "r²SCAN+rVV10": -6.967, "RPBE": -6.25}, {"member": "Ta(100)", "r²SCAN+rVV10": -7.036, "PBEsol": -7.037, "RPBE": -6.226}, {"member": "W(100)", "note": "Its own record lists a doubt.", "r²SCAN+rVV10": -7.255, "PBEsol": -7.272, "RPBE": -6.365}], "agreement": {"margin": 0.02, "all methods": {"on_each_member's_sign": {"agree": 5, "disagree": 0}, "on_each_pair's_order": {"agree": 9, "disagree": 1}}, "r²SCAN+rVV10 against RPBE": {"on_each_member's_sign": {"agree": 5, "disagree": 0}, "on_each_pair's_order": {"agree": 9, "disagree": 1}, "mean_difference": -0.747, "mean_absolute_difference_as_percent_of_the_mean_size": 12.4, "mean_absolute_difference_in_changes_between_members_as_percent_of_their_mean_size": 32.7}, "PBEsol against RPBE": {"on_each_member's_sign": {"agree": 4, "disagree": 0}, "on_each_pair's_order": {"agree": 6, "disagree": 0}, "mean_difference": -0.878, "mean_absolute_difference_as_percent_of_the_mean_size": 14.0, "mean_absolute_difference_in_changes_between_members_as_percent_of_their_mean_size": 79.6}}}, {"quantity": "barrier for hopping, in any other direction, in eV", "methods_and_checks": ["Plane-wave PAW in the DFT code. Sites and paths were searched on a learned potential that was corrected to each member's first method, and were converged in every semilocal one, while any hybrid's values are single points. A barrier for hopping is the highest saddle on the lowest route that was found from the adatom's lowest site to a copy of it, less that site's energy. On flat faces, mostly of metals, r²SCAN+rVV10's barriers have a median error of 26% against 87 measurements, which misses our mark of 20%."], "members": [{"member": "Mo(100)", "note": "Its own record lists a doubt.", "PBEsol": 2.098, "r²SCAN+rVV10": 1.992, "RPBE": 1.879}, {"member": "W(100)", "note": "Its own record lists a doubt.", "r²SCAN+rVV10": 2.231, "PBEsol": 2.198, "RPBE": 1.981}], "agreement": {"margin": 0.02, "all methods": {"on_each_member's_sign": {"agree": 2, "disagree": 0}, "on_each_pair's_order": {"agree": 1, "disagree": 0}}, "r²SCAN+rVV10 against PBEsol": {"on_each_member's_sign": {"agree": 2, "disagree": 0}, "on_each_pair's_order": {"agree": 1, "disagree": 0}, "mean_difference": -0.0365, "mean_absolute_difference_as_percent_of_the_mean_size": 3.2, "mean_absolute_difference_in_changes_between_members_as_percent_of_their_mean_size": 139.0}, "RPBE against PBEsol": {"on_each_member's_sign": {"agree": 2, "disagree": 0}, "on_each_pair's_order": {"agree": 1, "disagree": 0}, "mean_difference": -0.218, "mean_absolute_difference_as_percent_of_the_mean_size": 10.1, "mean_absolute_difference_in_changes_between_members_as_percent_of_their_mean_size": 2.0}}}]}